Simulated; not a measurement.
{"formula": "TiNiRhGe", "space_group": "I-4m2", "property": "magnetic moments under pressure", "method": {"name": "r²SCAN, from cells of slightly less and more volume with the shape and atoms relaxed, at 0 K", "program": "dft", "known_error": "In our tests of r²SCAN on three strongly magnetic metals, the net moment's fall with pressure was within 12% of the measured one in two of them, but three times too small in YFe₂, and in 29 crystals whose d ln m/d ln V was 1 or more, another meta-GGA found no magnetic order in half, and typically differed by a factor of two in the rest."}, "notes": ["The remaining notes are on the crystal's structure and ground state.", "r²SCAN can give a metal moments that are too large, or that the real one lacks, and can choose the wrong order."], "values": {"log_moment_slope_with_log_volume": 0.51, "hydrostatic_bulk_modulus_GPa": 199}, "structure": {"cell": {"a": 3.907, "c": 7.022}, "sites": [["Ti", "2a", 0, 0, 0], ["Ni", "2c", 0, 0.5, 0.25], ["Rh", "2d", 0, 0.5, 0.75], ["Ge", "2b", 0, 0, 0.5]], "relaxed_in": "r²SCAN", "starting_structure": "a calculated one from the Alexandria database"}, "ground_state": {"method": "r²SCAN", "program": "dft", "energy_above_hull_meV_per_atom": 82, "magnetic_order": "ferromagnetic"}, "notes_on_the_results": {"notes": ["With 2% less and more volume (steps of 0.02 in ln V), and the shape and atoms relaxed, in the same magnetic order, the pressure changes by +4.16 and −3.80 GPa, which is a bulk modulus of 199 GPa. Each 1% of volume changes a by 0.36% and c by 0.27%.", "The integral of the spin density's size, which is 0.29 μB per atom, changes by −1.06% when squeezed and by +0.97% when stretched, so d ln m/d ln V is 0.51. The net moment changes by −0.005 and +0.004 μB per formula unit."]}, "run_times": {"this_property": ["r²SCAN relaxation in a fixed cell, 7 runs (4 atoms, 3,888 k-points, spin-polarised, 1 step): 10 to 26 s each on 16 vCPUs, summing to 2.2 min."]}}